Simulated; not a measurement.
{"formula": "TlMnSnCl5", "space_group": "C2/c", "property": "refractive index and optical absorption", "method": {"name": "r²SCAN+U+rVV10 by independent particles, moved to HSE06's gap, without excitons, local fields, phonons or spin–orbit coupling", "program": "dft", "known_error": "We have no test on magnets, and in our tests on 54 other crystals with direct gaps over 1.2 eV, it missed the refractive index measured below the gap by 3% on average."}, "notes": ["In a magnet one shift for all transitions is crude, and those within an ion's own shell, which colour many such crystals, are missing. If p, d or f levels of Tl form a band edge, spin–orbit coupling mixes them, which can brighten a weak or forbidden transition, though not one that parity forbids.", "Spin–orbit coupling, which is left out, narrows the band gap by an estimated 0.14 eV, and may move the onsets by as much.", "The onsets share the error of HSE06's gap. In our tests on 44 magnetic insulators of 3d metals, HSE06 missed the measured gap, mostly an edge of absorption, by 0.7 eV on average, and was usually too wide.", "Coordinates of k are in the reciprocal axes of the conventional cell.", "The remaining notes are on the crystal's structure and ground state.", "In our tests on five chlorides and bromides, the gap in r²SCAN with a U was up to 1.5 eV too narrow.", "With spin–orbit coupling a gap in r²SCAN+U+rVV10 is usually too narrow, so it needn't be nearer the real one than the gap without.", "r²SCAN+U+rVV10 can choose the wrong magnetic order, or give one to a crystal that really has none."], "structure": {"cell": {"a": 8.865, "b": 12.291, "c": 9.603, "beta": 112.49}, "sites": [["Tl", "4e", 0, 0.3531, 0.25], ["Mn", "4e", 0, 0.6813, 0.25], ["Sn", "4a", 0, 0, 0], ["Cl", "4e", 0, 0.1052, 0.25], ["Cl", "8f", 0.1281, 0.209, 0.6248], ["Cl", "8f", 0.1744, 0.4279, 0.9532]], "relaxed_in": "r²SCAN+U+rVV10 (U = 1.7 eV on Mn)", "starting_structure": "a calculated one from the Alexandria database"}, "values": {"refractive_index_at_long_wavelengths": 1.94, "electronic_permittivity": 3.76, "refractive_index_at_589_nm": 2.01, "refractive_index_at_589_nm_by_polarisation": {"nearly perpendicular to the ab plane": 1.99, "at 6° from a": 2.0, "along b": 2.03}, "birefringence_at_long_wavelengths": 0.038, "birefringence_at_589_nm": 0.039, "abbe_number": 18, "onset_of_direct_absorption_at_1_per_μm_eV": 3.97, "onset_above_band_gap_eV": 0.2, "onset_of_direct_absorption_at_10_per_μm_eV": 4.06, "direct_absorption_at_589_nm_per_μm": 0, "efficiency_of_an_ideal_solar_cell_0.5_μm_thick_by_direct_absorption_percent": 0.0}, "ground_state": {"method": "r²SCAN+U+rVV10", "program": "dft", "energy_above_hull_meV_per_atom": 92, "magnetic_order": "antiferromagnetic"}, "notes_on_the_results": {"notes": ["Every transition is moved up by 0.61 eV, which makes the least direct gap 3.97 eV, as in HSE06. The band gap in HSE06 is 3.77 eV, and without phonons nothing is absorbed between the two.", "The transition across r²SCAN+U+rVV10's least direct gap, at a point near k = (0.36, 0.45, −0.05), is weak: its Kane energy 2|p|²/m is 0.48 eV, as a mean over polarisations. The first transition at that point whose mean Kane energy is 1 eV or more lies 0.87 eV higher. But absorption is strong just above that gap, so the transition across the least direct gap doesn't describe the edge.", "The polarisations' onsets lie close together: their spread, from where one reaches 1 per μm to where all do, is 0.06 eV.", "Up to 11 eV, the mean ε₂, smoothed by 0.1 eV, has peaks of 2.9 at 4.7 eV and 5.9 at 6.6 eV."]}, "run_times": {"this_property": ["HSE06 single point with band energies (16 atoms, 18 k-points, bands at 5 k-points, spin-polarised): 37 s on 16 vCPUs (AMD EPYC).", "r²SCAN+U+rVV10 single point with independent-particle optics (16 atoms, 84 k-points, 172 bands, k·p interpolation between the k-points, spin-polarised): 3.7 min on 16 vCPUs (Intel Xeon).", "r²SCAN+U+rVV10 single point with independent-particle optics (16 atoms, 84 k-points, 1 k-point for the optics, 46 empty bands, spin-polarised): 2.5 min on 16 vCPUs (Intel Xeon).", "Together these used 1.8 vCPU-hours."]}}